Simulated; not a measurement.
{"formula": "BiRuTe", "space_group": "P2_1/c", "property": "band gap under pressure", "method": {"name": "r²SCAN, from cells of slightly less and more volume with the shape and atoms relaxed, at 0 K", "program": "dft", "known_error": "In our tests of r²SCAN on nine mostly stiff crystals without moments, the gap's dE/d ln V was on average 1.0 eV from the measured one and its dE/dP 7 meV per GPa, though a soft crystal's error per GPa can be many times that."}, "notes": ["The slopes leave out spin–orbit coupling, which can change them.", "The remaining notes are on the crystal's structure and ground state.", "Without spin–orbit coupling, the gap in r²SCAN of a compound of Pb, Bi or Po can be far wider than the real one, as it is in PbTe and Bi₂Te₃."], "caution": "Some of these results are doubtful; see the notes after them.", "values": {"gap_slope_with_pressure_meV_per_GPa": 6.9, "gap_slope_with_log_volume_eV": -0.74, "least_direct_gap_slope_with_log_volume_eV": -1.7, "hydrostatic_bulk_modulus_GPa": 106}, "structure": {"cell": {"a": 6.806, "b": 6.679, "c": 6.845, "beta": 114.38}, "sites": [["Bi", "4e", 0.1407, 0.143, 0.3797], ["Ru", "4e", 0.286, 0.5067, 0.2963], ["Te", "4e", 0.349, 0.6363, 0.6758]], "relaxed_in": "r²SCAN", "starting_structure": "a calculated one, made by putting other elements into a structure from the Materials Project or the Crystallography Open Database and relaxing it with the learned potential PET-OMat"}, "ground_state": {"method": "r²SCAN", "program": "dft", "energy_above_hull_meV_per_atom": 0, "band_gap_eV": 0.44, "band_gap_with_spin_orbit_eV": 0.41, "magnetic_order": "none"}, "notes_on_the_results": {"notes": ["With 2% less and more volume (steps of 0.02 in ln V), and the shape and atoms relaxed, the pressure changes by +2.23 and −2.02 GPa, which is a bulk modulus of 106 GPa. Each 1% of volume changes a by 0.33%, b by 0.30% and c by 0.32%, and the angles too.", "The r²SCAN gap changes by +15 meV when squeezed and by −15 meV when stretched, so dE/d ln V is −0.74 eV and dE/dP is 6.9 meV per GPa.", "The least direct gap changes by +35 meV when squeezed and by −33 meV when stretched, so its dE/d ln V is −1.70 eV and its dE/dP is 16.0 meV per GPa.", "A slope of under 1 eV in the volume is within the method's error, so even its sign is unsure."]}, "run_times": {"this_property": ["r²SCAN relaxation in a fixed cell, 7 runs (12 atoms, 150 k-points): from 14 s (1 step) to 26 s (5 steps) on 16 vCPUs (AMD EPYC), summing to 2.4 min.", "r²SCAN single point with band energies, 3 runs (12 atoms, bands at 63 k-points): from 8 s (72 k-points) to 13 s (96 k-points) on 16 vCPUs (AMD EPYC), summing to 32 s.", "Together these used 47 vCPU-minutes."]}}